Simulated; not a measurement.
{"formula": "Mo5Si3", "space_group": "I4/mcm", "property": "relaxed structure and ground state", "method": {"name": "SCAN", "program": "VASP 6.6.1", "in_general": "The crystal is relaxed with density functional theory in VASP, a plane-wave PAW code, using SCAN, a meta-GGA functional, with spin. DFT starts from a learned potential's guess (PET-MAD or PET-OMat) where that lies near the starting structure, and from the starting structure too where the guess goes far. A few collinear magnetic orders are tried wherever a moment survives, and the relaxation keeps the starting symmetry unless such an order lowers it. All this is at 0 K, for perfectly ordered crystals, without zero-point energy, spin–orbit coupling, a Hubbard U or long-range dispersion forces. VASP gives the energies, forces and stresses, and our own optimiser moves the atoms and the cell, with the stress corrected for the finite cutoff."}, "values": {"volume_Å3_per_atom": 14.11, "density_g_per_cm3": 8.3, "formation_energy_eV_per_atom": -0.363, "band_gap_eV": 0.0, "magnetic_order": "none"}, "structure": {"cell": {"a": 9.609, "c": 4.891}, "sites": [["Mo", "4b", 0, 0.5, 0.25], ["Mo", "16k", 0.0763, 0.2245, 0], ["Si", "4a", 0, 0, 0.25], ["Si", "8h", 0.1678, 0.6678, 0]], "relaxed_in": "SCAN", "starting_structure": "a measured one from the Crystallography Open Database", "before_relaxation": {"space_group": "I4/mcm", "cell": {"a": 9.62, "c": 4.9}, "sites": [["Mo", "4b", 0, 0.5, 0.25], ["Mo", "16k", 0.074, 0.223, 0], ["Si", "4a", 0, 0, 0.25], ["Si", "8h", 0.17, 0.67, 0]]}}, "measured": ["Measured at an unlisted temperature: a = 9.620 Å and c = 4.900 Å (Acta Chemica Scandinavica 9, 1107, 1955; COD 1537674). The relaxed volume is 0.4% smaller. In the measured cell, the relaxed fractional coordinates put every atom within 0.03 Å of its measured place."], "notes_on_the_results": {"notes": ["Relaxed Mo₅Si₃: space group I4/mcm, 16 atoms in the primitive cell, 14.11 Å³ per atom, 8.30 g/cm³", "Neighbours: Mo1 has 10 Mo (2 at 2.45 and 8 at 3.01 Å) and 4 Si at 2.59 Å. Mo2 has 6 Si at 2.52 to 2.80 Å and 9 Mo at 2.71 to 3.22 Å. Si1 has 2 Si at 2.45 Å and 8 Mo at 2.59 Å. Si2 has 10 Mo at 2.52 to 2.80 Å.", "Formation energy: −0.363 eV per atom, from bcc Mo (space group Im-3m) and Si (space group Fd-3m).", "Magnetism: no moments. No lower state came from starting with parallel spins.", "Band gap (SCAN): none, so it is a metal. The density of states at the Fermi level, averaged over about 0.1 eV, is 0.48 per eV per atom."]}, "run_times": {"this_calculation": ["The learned potential PET-MAD, first guess at the structure, which DFT may not use (16 atoms): 11 s on 4 vCPUs (AMD EPYC).", "VASP, SCAN single point, 4 runs (16 atoms): from 4.2 min (24 k-points, spin-polarised, light settings) to 14 min (160 k-points, spin-polarised, light settings) on 4 vCPUs (AMD EPYC), summing to 37 min.", "The learned potential PET-OMat, finite-difference Hessian to precondition DFT's relaxation, 2 runs (16 atoms): 10 to 11 s each on 4 vCPUs (AMD EPYC).", "VASP, SCAN relaxation, 2 runs (16 atoms): 7.0 min (81 k-points, 4 steps) and 7.5 min (192 k-points, 3 steps) on 16 vCPUs.", "VASP, SCAN single point with band energies (16 atoms, 192 k-points, bands at 82 k-points): 8.0 min on 16 vCPUs (Intel Xeon).", "Together these used 8.5 vCPU-hours."]}}